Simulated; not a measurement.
{"formula": "Ca4HgBr8", "space_group": "C2/m", "property": "effective masses", "method": {"name": "r²SCAN+rVV10 without spin–orbit coupling or phonons, as the bare bands' conductivity masses, averaged over each edge's carriers at 300 K", "program": "The DFT code and BoltzTraP2 26.3.1", "known_error": "In our tests against HSE06 with spin–orbit coupling, r²SCAN's mean masses were 8% off for the electrons of 12 semiconductors and 13% off for the holes of nine, which were mostly too light."}, "notes": ["A carrier's mass is the harmonic mean over directions.", "The distance to the next band is the least at one k-point, among the states within 0.1 eV of the edge.", "Values are capped at 50 mₑ. A heavier mass is only rough, and the interpolation's noise can make it far too light.", "Coordinates of k are in the reciprocal axes of the conventional cell.", "The remaining notes are on the crystal's structure and ground state.", "The gap of a halide in r²SCAN+rVV10 is typically 25 to 35% too narrow, by our tests."], "values": {"electron_mass_mₑ": 1.1, "electron_masses_by_direction_mₑ": {"along b": 0.5, "at 4° from c": 2.4, "at 4° from the normal to the bc plane": 3.5}, "electron_density_of_states_mass_mₑ": 1.5, "effective_density_of_conduction_states_at_300_K_per_cm3": 4.4e+19, "conduction_bottom_at": "zone-boundary point k = (1, 0, 0)", "distance_to_the_next_conduction_band_eV": 0.08, "hole_mass_mₑ": 2.9, "hole_masses_by_direction_mₑ": {"along b": 0.98, "at 15° from the normal to the ab plane": "over 50", "at 15° from a": "over 50"}, "hole_density_of_states_mass_mₑ": 6.6, "effective_density_of_valence_states_at_300_K_per_cm3": 4.2e+20, "valence_top_at": "zone-boundary point k = (0.5, 0.5, −0.5)", "distance_to_the_next_valence_band_eV": 1.55}, "structure": {"cell": {"a": 19.787, "b": 4.234, "c": 13.395, "beta": 129.04}, "sites": [["Ca", "4i", 0.1433, 0, 0.4579], ["Ca", "4i", 0.3379, 0, 0.1724], ["Hg", "2a", 0, 0, 0], ["Br", "4i", 0.0403, 0, 0.755], ["Br", "4i", 0.2881, 0, 0.9175], ["Br", "4i", 0.3303, 0, 0.661], ["Br", "4i", 0.3781, 0, 0.4192]], "relaxed_in": "r²SCAN+rVV10", "starting_structure": "a calculated one from the Alexandria database"}, "ground_state": {"method": "r²SCAN+rVV10", "program": "dft", "energy_above_hull_meV_per_atom": 37, "magnetic_order": "none"}, "notes_on_the_results": {"notes": ["Holes, whose edge lies at the zone-boundary point k = (0.5, 0.5, −0.5): 0.98 mₑ along b, 100 at 15° from the normal to the ab plane and 170 at 15° from a, with a harmonic mean of 2.88. Their density-of-states mass, with all bands and valleys, is 6.56 mₑ. At the edge's own wavevector, the next band lies 1.69 eV lower. Among the states within 0.1 eV of the edge, that vertical distance falls to about 1.55 eV."]}, "run_times": {"this_property": ["r²SCAN+rVV10 single point with band energies, 5 runs (13 atoms, 24 k-points): from 5 s (bands at 36 k-points) to 24 s (bands at 320 k-points) on 16 vCPUs, summing to 82 s.", "r²SCAN+rVV10 single point with band energies (13 atoms, 24 k-points, bands at 1 k-point): 12 s on 4 vCPUs (Intel Xeon).", "BoltzTraP2, band interpolation and Boltzmann transport (13 atoms, 4 bands, 498 irreducible k-points): 5 s on 4 vCPUs (AMD EPYC).", "Together these used 23 vCPU-minutes."]}}